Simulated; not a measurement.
{"formula": "Mn2GeSe4", "space_group": "Pnma", "property": "dielectric response", "method": {"name": "r²SCAN finite displacements for the vibrations and the Born charges, by forces and Berry phases, and PBEsol+U (U = 3.9 eV on Mn) perturbation theory for the electronic permittivity, at 0 K, in its magnetic order", "program": "dft", "known_error": "In our tests on magnetic insulators, nearly all with a U, PBEsol's electronic permittivity on its own structures was typically 17% above the measured one (17 crystals, whose mean errors ran from 5 to 40%), and in CrN, where it stood in as it does here, both permittivities were about 35% above those of one measured film."}, "notes": ["The indices and the reflectance, at normal incidence, hold well below the gap and above the vibrations, and the polarisability is by Clausius and Mossotti's relation. A single permittivity is a mean over directions, and the single index and the reflectance follow from the mean electronic permittivity. The principal indices are listed lowest first, and the birefringence is their spread.", "Tensors have x along a and y in the plane of a and b, and a Born tensor is that of the atom at its site's listed position, with a row for each direction of the field. An element's sites are numbered in the structure's order.", "The listed frequencies are harmonic, at Γ and transverse, with each degenerate set given once. Stability away from Γ wasn't calculated.", "The remaining notes are on the crystal's structure and ground state.", "A non-collinear magnetic order, of which none was calculated, may be lower.", "r²SCAN can choose the wrong magnetic order, or give one to a crystal that really has none."], "caution": "Some of these results are doubtful; see the notes after them.", "values": {"static_permittivity": 15.0, "electronic_permittivity": 8.75, "ionic_permittivity": 6.23, "refractive_index": 2.96, "principal_refractive_indices": [2.851, 2.895, 3.12], "birefringence": 0.269, "reflectance_below_the_gap": 0.245, "electronic_polarisability_Å3_per_formula_unit": 28.3, "static_permittivity_tensor": [[14.0, 0, 0], [0, 15.0, 0], [0, 0, 15.9]], "electronic_permittivity_tensor": [[8.38, 0, 0], [0, 8.13, 0], [0, 0, 9.73]], "born_charges_e": [{"site": "Mn1", "mean": 2.5, "tensor": [[2.11, -0.67, 0.2], [-0.5, 2.53, -0.34], [-0.02, -0.08, 2.86]]}, {"site": "Mn2", "mean": 2.82, "tensor": [[3.11, 0, 0.06], [0, 2.8, 0], [-0.03, 0, 2.53]]}, {"site": "Ge", "mean": 2.62, "tensor": [[2.11, 0, -0.09], [0, 2.27, 0], [-0.02, 0, 3.49]]}, {"site": "Se1", "mean": -1.99, "tensor": [[-2.45, 0, 0.06], [0, -1.46, 0], [0.25, 0, -2.08]]}, {"site": "Se2", "mean": -1.83, "tensor": [[-1.46, 0, -0.14], [0, -1.28, 0], [-0.1, 0, -2.74]]}, {"site": "Se3", "mean": -2.06, "tensor": [[-1.71, 0.2, -0.07], [0.33, -2.43, 0.14], [-0.12, 0.18, -2.03]]}], "infrared_active_frequencies_cm-1": [44, 55, 70, 73, 76, 77, 88, 90, 93, 94, 108, 120, 126, 134, 135, 145, 150, 151, 159, 159, 162, 170, 172, 174, 175, 183, 194, 197, 210, 214, 259, 272, 284, 291, 296], "permittivity_that_each_adds": [0.01, 0.1, 0.0, 0.02, 0.0, 0.48, 0.0, 0.15, 0.0, 0.01, 0.02, 0.04, 0.38, 0.19, 0.65, 0.57, 0.63, 0.06, 0.35, 0.4, 0.04, 0.3, 0.12, 0.39, 0.14, 0.09, 0.23, 0.01, 0.02, 0.15, 0.26, 0.18, 0.02, 0.21, 0.0], "other_optical_frequencies_cm-1": [39, 50, 57, 57, 64, 70, 72, 74, 83, 85, 87, 90, 95, 99, 102, 104, 104, 108, 110, 114, 116, 120, 125, 131, 135, 146, 147, 147, 150, 151, 154, 160, 161, 172, 174, 185, 188, 205, 208, 258, 259, 261, 264, 268, 290, 292], "highest_polar_longitudinal_frequency_cm-1": 304}, "structure": {"cell": {"a": 13.373, "b": 7.771, "c": 6.324}, "sites": [["Mn", "4a", 0, 0, 0], ["Mn", "4c", 0.2309, 0.25, 0.4962], ["Ge", "4c", 0.4119, 0.25, 0.9121], ["Se", "4c", 0.0732, 0.25, 0.7472], ["Se", "4c", 0.4074, 0.25, 0.2823], ["Se", "8d", 0.1686, 0.5128, 0.2458]], "relaxed_in": "r²SCAN", "starting_structure": "a measured one from the Crystallography Open Database"}, "ground_state": {"method": "r²SCAN", "program": "dft", "energy_above_hull_meV_per_atom": 6, "magnetic_order": "antiferromagnetic"}, "notes_on_the_results": {"notes": ["Perturbation theory here doesn't take r²SCAN with spin, so the electronic permittivity is PBEsol+U's, on the same structure. HSE06 gave no electronic permittivity. One of its runs stopped before its end. So PBEsol stood in for HSE06, with a U of 3.9 eV on Mn. In our tests PBEsol+U's value was 8 to 34% above HSE06's in seven magnets, and 81% in one with a narrow gap, so it doesn't compare well with another crystal's in HSE06.", "Of the 6.23 that the ions add to the mean permittivity, 0.65 comes from the vibration at 135 cm⁻¹ (kinetic energy 64% Se and 32% Mn), 0.63 from that at 150 cm⁻¹ (61% Se and 39% Mn) and 0.57 from that at 145 cm⁻¹ (60% Mn and 39% Se). The lowest vibration that adds 0.1 or more is at 55 cm⁻¹ (51% Se and 45% Mn), and adds 0.10. The polar vibrations' mean frequency, weighted by what each adds and taken over inverse squares, is 132 cm⁻¹.", "The lowest optical vibration's kinetic energy is 64% Se, 25% Mn and 11% Ge, and the highest one's 63% Ge and 34% Se.", "With so narrow a gap the electronic permittivity can be far off.", "The structure's symmetry forbids piezoelectricity.", "For comparison, the crystal was relaxed again and calculated wholly in PBEsol, with a U of 3.9 eV on Mn. Its volume there is 0.3% larger. Its gap on the k-mesh is then 0.62 eV. That gives a mean electronic permittivity of 8.78 and a static one of 14.3, with the lowest vibration at 34 cm⁻¹. That relaxation, and any run in PBEsol with phonons or Berry phases, count in this record's times, but not in its values.", "The remaining notes are on the crystal's structure and ground state.", "Without a U, the gap in r²SCAN of a compound with moments on an open d shell can be several times too narrow."]}, "run_times": {"this_property": ["r²SCAN finite-difference Γ-point phonons with their ground state (28 atoms, 72 k-points, spin-polarised): 56 min on 16 vCPUs (AMD EPYC).", "r²SCAN single point with Berry-phase polarisation, 26 runs (28 atoms, 90 k-points, spin-polarised): 65 s to 2.6 min each on 16 vCPUs (AMD EPYC), summing to 52 min.", "HSE06 single point (28 atoms, 18 k-points, spin-polarised): 1.9 min on 16 vCPUs (AMD EPYC).", "HSE06 DFPT permittivity and Born charges with their ground state, unfinished (28 atoms, 18 k-points, spin-polarised): 10 h on 32 vCPUs (AMD EPYC).", "PBEsol+U single point (28 atoms, 18 k-points, spin-polarised): 19 s on 4 vCPUs (AMD EPYC).", "PBEsol+U single point, 3 runs (28 atoms, spin-polarised): from 27 s to 37 s (both of those: 72 k-points) on 16 vCPUs (AMD EPYC), summing to 91 s.", "PBEsol+U single point with band energies, 6 runs (28 atoms, 72 k-points, spin-polarised): from 32 s (bands at 15 k-points) to 2.0 min (bands at 94 k-points) on 16 vCPUs (AMD EPYC), summing to 6.3 min.", "PBEsol+U DFPT permittivity and Born charges with their ground state (28 atoms, 72 k-points, 168-point k-mesh for the density and further k-points of its own for the field's response, spin-polarised): 9.2 min on 32 vCPUs (Intel Xeon).", "PBEsol+U relaxation (28 atoms, 36 k-points, spin-polarised, 5 steps): 31 s on 16 vCPUs (AMD EPYC).", "PBEsol+U DFPT Γ-point phonons, permittivity and Born charges with their ground state (28 atoms, 72 k-points, further k-points of its own for the field's response, spin-polarised): 36 min on 16 vCPUs (AMD EPYC).", "Together these used 366 vCPU-hours."]}}